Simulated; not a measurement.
{"formula": "CsTcH2F8", "space_group": "P-1", "property": "a calculation that gave no result", "of": {"calculation": "magnetocrystalline anisotropy", "settings": {"functional": "r2SCAN", "self-consistent": false}}, "method": {"name": "magnetocrystalline anisotropy, for the crystal as relaxed in r²SCAN", "program": "dft"}, "notes": ["The remaining notes are on the crystal's structure and ground state.", "r²SCAN can choose the wrong magnetic order, or give one to a crystal that really has none."], "caution": "The crystal's structure or ground state is in some doubt; see the notes after the results.", "structure": {"cell": {"a": 5.6, "b": 5.123, "c": 7.974, "alpha": 87.57, "beta": 117.34, "gamma": 112.22}, "sites": [["Cs", "1a", 0, 0, 0], ["Tc", "1g", 0, -0.5, 0.5], ["H", "2i", 0.4465, 0.3057, 0.8259], ["F", "2i", 0.1406, 0.4271, 0.3455], ["F", "2i", 0.3615, 0.7959, 0.6491], ["F", "2i", 0.1343, 0.2418, 0.6646], ["F", "2i", 0.3733, 0.6606, 1.0604]], "relaxed_in": "r²SCAN", "starting_structure": "a calculated one from the Alexandria database"}, "ground_state": {"method": "r²SCAN", "program": "dft", "energy_above_hull_meV_per_atom": 0, "magnetic_order": "ferromagnetic", "kind_of_order_is_decided_in_this_method": false}, "notes_on_the_results": {"notes": ["The anisotropy is not settled, since second variation couldn't be solved, and self-consistent runs alone aren't made for an order of so low a symmetry. The finest k-mesh has 90 points, with a smearing of 0.05 eV.", "The remaining notes are on the crystal's structure and ground state.", "The magnetic order is undecided, since the lowest states are too close to rank with confidence.", "Without a U, the gap in r²SCAN of a compound with moments on an open d shell can be several times too narrow."]}, "run_times": {"this_calculation": ["r²SCAN single point with force-theorem magnetic anisotropy, stopped by an error (12 atoms, 90 k-points, spin-polarised): 36 s on 16 vCPUs (Intel Xeon).", "r²SCAN single point (12 atoms, 90 k-points, spin-polarised): 17 s on 16 vCPUs (Intel Xeon).", "pymatgen, Ewald sums of magnetic dipoles: 2 s on 4 vCPUs (Intel Xeon).", "Together these used 14 vCPU-minutes."]}}